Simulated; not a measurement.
{"material": "amorphous Al₂O₃", "defect": "Ga in place of Al", "method": "These results are calculated by density functional theory, in the hybrid HSE06 unless a key names another functional. The film is modelled by 6 periodic cells, with no surface, which were chosen from 8 for a low energy and a wide gap. First the learned potential PET-MAD-S 1.6 quenched them from the melt at about 60 K/ps, with springs to keep hot anions from pairing. r²SCAN then aged each by keeping whichever of over 100 local disturbances lowered it, and r²SCAN+rVV10 relaxed it to zero stress. Plain r²SCAN then relaxed its atoms once more. Each site is a random Al atom of a cell. The film only relaxes about the defect, and isn't melted or annealed with it, so an impurity that was there during growth may be bonded otherwise. Our plane-wave PAW DFT code relaxed each charge at fixed volume and spin, first in r²SCAN (500 eV) from distorted starts and from the neighbouring charges' structures, and then in HSE06 (450 eV) from the best of those, at the k-point (¼, ¼, ¼), with Γ too for the band edges. Spin–orbit coupling and zero-point motion are left out. Charged cells have Kumagai and Oba's correction, and vertical levels that of Gake et al., both in our own code, with the film's dielectric constants from perturbation theory in r²SCAN, at Γ in one to three of its cells.", "known_error": "In our tests, mostly on vacancies, H and main-group guests in oxides and nitrides, a site's thermodynamic level in HSE06 moved by 0.05 eV in VASP at the same structures (root mean square), by 0.2 in a cell four times as large, and by 0.2 with 60% more starts, which moved a mean of six sites by 0.1. Most hardly moved, and a few by 1 eV or more. Those starts moved HSE06's vertical levels by 0.4 eV, and formation energies in both HSE06 and r²SCAN by 0.2, apart from two sites in Si₃N₄. Where we compared them, HSE06's gaps of such cells lay from about 1.5 eV under measured ones (SiO₂ and AlN) to about 1 over (Nb₂O₅), so whether a level near an edge is in a real film's gap isn't settled.", "check_against_measurements": "In HSE06, eleven vertical levels in amorphous oxides were 0.9 eV from measured absorption, photoemission and detrapping energies (root mean square), which misses our bar of 0.6, though an absorption also has the attraction that these leave out. The error in a change was 1.2 eV, against 2.1 for predicting none. HSE06's thermodynamic levels in two silicate glasses failed against redox potentials in melts: under 80% of pairs were in order, and changes were worse than predicting none. A melt compensates each charge and these cells don't, and the errors follow the defect's charge, by about 1 eV for each unit.", "definitions": "A level is the Fermi level at which two relaxed charges are equal in energy, whatever barrier lies between them. A vertical level keeps the atoms of its first charge, and has no attraction between electron and hole. Each method's edges are its own highest filled and lowest empty levels of the same cell with nothing added. They can be tail states, and they and the film's own traps can lie on the miscoordinated atoms that a fast quench leaves. U is the level at which a charge gains an electron less that at which it loses one. It is given only at sites where every carrier is on or beside the defect, and the spin on the Ga changes in both steps with no bond between anions made or broken, so its mean needn't be the difference of the mean levels. A carrier counts as spread if under about half of it lies in a sphere of 15 atoms' volume. So small a cell can't hold a shallow, hydrogen-like state. A state with no unpaired electron is spin-restricted. Each method has its own state of each charge, which is the lowest that it found, except that one with a spread carrier has to be 0.7 eV lower to count, and one with a carrier trapped elsewhere 0.5 eV. Charges that weren't tried can be lower, as the film itself can trap further carriers. A bond is any contact within 0.45 Å of the covalent radii's sum that no third atom bridges at over 80°. Formation energies have the Fermi level at the method's own valence edge, and exchange atoms with α-Ga and fcc Al. They leave out what the glass itself gained, where undoing the defect shows a gain. If the Ga held all the change, its formal valence would be the charge plus 3. An atom's spin or share is that in its Voronoi cell.", "charges_tried": ["+1", "0", "−1", "−2"], "site": "6 of 6", "place_angstrom": [0.35, 6.05, 4.68], "bonds_of_the_Al_that_was_there_in_r2scan": "O at 1.77, O at 1.80, O at 1.81, O at 1.84, O at 1.98 Å", "the_host_cells_atoms_by_number_of_bonds_in_r2scan": {"Al": {"4": 23, "5": 18, "6": 3}, "O": {"2": 2, "3": 60, "4": 4}}, "structure_before_relaxing_made_from_the_r2scan_host": {"lattice_angstrom": [[10.379, -0.126, -0.168], [-0.122, 10.994, 0.298], [-0.164, 0.294, 10.325]], "positions_angstrom": {"Al1": [9.37, 5.5, 9.98], "Al2": [4.65, 4.14, 8.92], "Al3": [6.24, 9.67, 0.53], "Al4": [5.31, 1.0, 8.33], "Al5": [2.15, 4.43, 6.67], "Al6": [9.16, 10.41, 7.39], "Al7": [10.15, 7.38, 1.06], "Al8": [6.72, 7.25, 6.27], "Al9": [5.57, 5.66, 3.26], "Al10": [0.75, 8.6, 6.04], "Al11": [1.83, 10.7, 7.97], "Al12": [3.55, 9.36, 9.43], "Al13": [1.16, 7.33, 8.89], "Al14": [2.05, 1.73, 5.33], "Al15": [7.47, 1.43, 6.8], "Al16": [10.28, 11.08, 3.56], "Al17": [8.65, 8.2, 3.78], "Al18": [3.04, 5.98, 4.01], "Al19": [3.95, 3.55, 1.84], "Al20": [4.0, 6.62, 7.93], "Al21": [2.92, 0.42, 2.65], "Al22": [7.67, 2.97, 0.29], "Al23": [0.22, 1.63, 0.87], "Al24": [8.01, 4.48, 5.14], "Al25": [8.55, 0.62, 9.44], "Al26": [1.61, 8.7, 3.57], "Al27": [1.1, 4.72, 2.21], "Al28": [7.91, 8.29, 9.04], "Al29": [9.87, 2.8, 3.22], "Al30": [7.86, 5.78, 2.03], "Al31": [4.38, 8.55, 2.34], "Al32": [7.7, 0.39, 2.15], "Al33": [0.78, 10.07, 10.88], "Al34": [10.03, 5.36, 7.37], "Al35": [4.69, 3.72, 5.64], "Al36": [6.99, 10.04, 4.84], "Al37": [2.98, 2.4, 10.17], "Al38": [3.97, 9.02, 6.15], "Al39": [5.11, 0.81, 4.88], "Al40": [5.52, 6.89, 0.17], "Al41": [7.06, 4.31, 7.69], "Al42": [6.58, 2.65, 3.2], "Al43": [0.52, 2.28, 8.1], "O44": [4.55, 5.19, 4.71], "O45": [7.18, 8.22, 4.81], "O46": [6.41, 8.48, 9.95], "O47": [0.77, 9.97, 4.61], "O48": [6.97, 5.53, 6.29], "O49": [1.69, 1.3, 7.05], "O50": [0.57, 3.09, 1.83], "O51": [8.92, 2.34, 10.09], "O52": [8.6, 4.95, 8.4], "O53": [5.81, 9.51, 2.21], "O54": [10.44, 4.52, 3.46], "O55": [5.61, 1.06, 6.58], "O56": [8.2, 3.13, 3.87], "O57": [7.76, 3.13, 6.46], "O58": [5.17, 9.98, 5.28], "O59": [2.89, 7.78, 8.69], "O60": [2.81, 4.63, 2.67], "O61": [3.76, 3.77, 0.11], "O62": [8.71, 7.18, 10.12], "O63": [7.9, 10.87, 6.22], "O64": [0.64, 3.85, 7.33], "O65": [8.39, 4.48, 0.94], "O66": [7.63, 10.67, 0.83], "O67": [3.2, 5.08, 7.87], "O68": [5.5, 3.97, 2.48], "O69": [1.29, 2.3, 9.73], "O70": [0.74, 8.18, -0.24], "O71": [4.92, 7.58, 6.72], "O72": [1.93, 5.6, 5.42], "O73": [5.42, 2.56, 4.56], "O74": [4.33, 7.06, 3.25], "O75": [9.32, 1.2, 2.35], "O76": [6.41, 3.8, 9.38], "O77": [3.05, 9.62, 2.83], "O78": [6.94, 1.99, 1.59], "O79": [3.31, 0.85, 4.36], "O80": [7.06, 1.18, 8.53], "O81": [4.19, 8.06, 0.6], "O82": [9.46, 1.14, 7.66], "O83": [2.98, 3.16, 5.77], "O84": [8.5, 10.0, 3.59], "O85": [2.47, 8.45, 5.41], "O86": [6.21, 6.28, 1.62], "O87": [0.34, 5.85, 1.19], "O88": [2.14, 10.47, 9.74], "O89": [10.05, 7.63, 4.68], "O90": [1.61, 6.89, 3.4], "O91": [10.93, 8.78, 1.91], "O92": [3.58, 1.74, 1.61], "O93": [5.32, 3.91, 7.24], "O94": [10.02, 11.2, 10.48], "O95": [4.12, 2.17, 8.88], "O96": [3.39, 10.0, 7.56], "O97": [0.5, 5.73, 9.14], "O98": [4.87, 10.58, 9.69], "O99": [1.16, 11.48, 2.37], "O100": [6.63, 0.63, 3.67], "O101": [5.1, 6.08, 9.18], "O102": [7.79, 7.94, 7.4], "O103": [0.53, 7.24, 7.24], "O104": [0.4, 9.88, 7.29], "O105": [7.31, 5.49, 3.72], "O106": [0.53, 1.77, 4.43], "O107": [8.49, 9.93, 8.92], "O108": [8.81, 7.24, 2.33], "O109": [9.52, 5.26, 5.68], "Ga110": [0.35, 6.05, 4.68]}}, "gap_in_hse06_ev": 5.28, "gap_in_r2scan_ev": 4.16, "levels": [{"charges": "+1/0", "above_valence_edge_in_hse06_ev": 0.48, "below_conduction_edge_in_hse06_ev": 4.8, "above_valence_edge_in_r2scan_ev": -0.15, "notes_on_hse06": ["Here a carrier lies mainly on the film's atoms beyond the defect's first neighbours at charge +1, in a trap that the film has anyway or that the defect made."]}, {"charges": "0/−1", "above_valence_edge_in_hse06_ev": 5.49, "below_conduction_edge_in_hse06_ev": -0.21, "above_valence_edge_in_r2scan_ev": 4.53, "notes_on_hse06": ["Here it lies above the conduction edge, so charge −1 is at best metastable."]}, {"charges": "−1/−2", "above_valence_edge_in_hse06_ev": 3.9, "below_conduction_edge_in_hse06_ev": 1.38, "above_valence_edge_in_r2scan_ev": 3.04}, {"charges": "0/−2", "above_valence_edge_in_hse06_ev": 4.69, "below_conduction_edge_in_hse06_ev": 0.58, "above_valence_edge_in_r2scan_ev": 3.79}], "vertical_levels": [{"from_charge": "−1", "to_charge": "0", "above_valence_edge_in_hse06_ev": 2.34, "below_conduction_edge_in_hse06_ev": 2.94}, {"from_charge": "−1", "to_charge": "−2", "above_valence_edge_in_hse06_ev": 5.73, "below_conduction_edge_in_hse06_ev": -0.45, "notes_on_hse06": ["Here it lies within the conduction band."]}, {"from_charge": "−2", "to_charge": "−1", "above_valence_edge_in_hse06_ev": 2.08, "below_conduction_edge_in_hse06_ev": 3.19}], "u_by_charge_in_hse06_ev": {"−1": -1.59}, "states_in_hse06": [{"charge": "+1", "unpaired_electrons": 1, "carriers": "some trapped elsewhere in the film", "lowest_of_the_charges_tried_at_fermi_levels": "below 0.48 eV", "formation_energy_in_r2scan_ev": 3.34, "correction_included_in_hse06_ev": 0.3, "bonds_of_the_added_Ga": "O at 1.84, O at 1.88, O at 1.89, O at 1.91, O at 2.06 Å", "atoms_with_most_spin": [{"atom": "O48", "spin": 0.61, "from_the_added_atom_angstrom": 4.2, "bonds": "Al at 1.83, Al at 1.91, Al at 2.02 Å"}, {"atom": "O93", "spin": 0.29, "from_the_added_atom_angstrom": 6.0, "bonds": "Al at 1.77, Al at 1.85, Al at 1.93 Å"}], "unpaired_electrons_tried_in_either_method": [1], "starts": {"HSE06": 3, "r²SCAN": 8}, "largest_force_ev_per_angstrom": 0.031, "relaxed_positions_of_atoms_that_moved_over_0.15_angstrom": {"Al41": [7.15, 4.22, 7.77], "O93": [5.41, 4.06, 7.17], "O102": [7.77, 7.79, 7.46], "O109": [9.38, 5.27, 5.75]}}, {"charge": "0", "unpaired_electrons": 0, "lowest_of_the_charges_tried_at_fermi_levels": "above 0.48 eV and below 4.69 eV", "formation_energy_in_r2scan_ev": 3.18, "bonds_of_the_added_Ga": "O at 1.84, O at 1.86, O at 1.87, O at 1.90, O at 2.05 Å", "unpaired_electrons_tried_in_either_method": [0], "starts": {"HSE06": 1, "r²SCAN": 8}, "largest_force_ev_per_angstrom": 0.025}, {"charge": "−1", "unpaired_electrons": 1, "carriers": "on or beside the defect", "formation_energy_in_r2scan_ev": 7.72, "correction_included_in_hse06_ev": 0.06, "bonds_of_the_added_Ga": "O at 1.83, O at 1.89, O at 1.91, O at 2.28 Å", "atoms_with_most_spin": [{"atom": "Ga110", "spin": 0.41}, {"atom": "O109", "spin": 0.11, "from_the_added_atom_angstrom": 1.9, "bonds": "Al at 1.77, Al at 1.78, Ga at 1.89 Å"}], "unpaired_electrons_tried_in_either_method": [1], "starts": {"HSE06": 2, "r²SCAN": 12}, "largest_force_ev_per_angstrom": 0.031, "relaxed_positions_of_atoms_that_moved_over_0.15_angstrom": {"Al2": [4.56, 3.96, 9.0], "Al6": [9.23, 10.52, 7.3], "Al7": [10.33, 7.41, 1.25], "Al10": [0.75, 8.51, 6.18], "Al16": [9.98, 10.37, 3.26], "Al17": [8.63, 8.07, 3.92], "Al18": [2.98, 6.05, 3.88], "Al23": [0.3, 1.65, 0.6], "Al26": [1.67, 8.93, 3.64], "Al27": [1.05, 4.56, 2.16], "Al29": [9.9, 2.61, 3.29], "Al33": [0.93, 10.26, 10.92], "Al37": [2.87, 2.15, 10.39], "Al43": [0.58, 2.34, 7.94], "O45": [7.2, 8.15, 4.95], "O47": [1.25, 10.75, 3.91], "O48": [6.82, 5.42, 6.3], "O50": [0.59, 2.91, 1.83], "O54": [10.35, 4.44, 3.36], "O61": [3.67, 3.65, 0.15], "O62": [8.9, 7.32, 10.18], "O69": [1.26, 2.44, 9.56], "O70": [1.02, 8.18, 0.07], "O73": [5.53, 2.64, 4.64], "O75": [9.4, 0.94, 2.46], "O84": [8.23, 9.81, 3.43], "O85": [2.37, 8.68, 5.41], "O88": [2.14, 10.43, 9.56], "O89": [10.15, 8.79, 4.58], "O90": [1.63, 7.17, 3.26], "O91": [10.69, 9.11, 2.01], "O92": [3.69, 1.84, 1.89], "O93": [5.26, 3.79, 7.33], "O95": [4.1, 2.04, 9.06], "O99": [1.82, 11.51, 1.36], "O102": [7.71, 7.7, 7.54], "O103": [0.43, 7.27, 7.35], "O106": [0.61, 2.16, 4.66], "O108": [8.93, 7.15, 2.46], "O109": [9.37, 5.27, 5.77], "Ga110": [0.18, 6.03, 4.61]}}, {"charge": "−2", "unpaired_electrons": 0, "carriers": "on or beside the defect", "lowest_of_the_charges_tried_at_fermi_levels": "above 4.69 eV", "formation_energy_in_r2scan_ev": 10.76, "correction_included_in_hse06_ev": 0.5, "bonds_of_the_added_Ga": "O at 1.87, O at 1.90, O at 1.99, Al at 2.67, Al at 2.74 Å", "unpaired_electrons_tried_in_either_method": [0, 2], "starts": {"HSE06": 1, "r²SCAN": 31}, "largest_force_ev_per_angstrom": 0.036, "relaxed_positions_of_atoms_that_moved_over_0.15_angstrom": {"Al2": [4.56, 3.98, 8.98], "Al5": [2.14, 4.54, 6.48], "Al7": [10.66, 7.38, 1.53], "Al10": [0.66, 8.38, 6.1], "Al11": [1.88, 10.66, 7.8], "Al13": [1.12, 7.33, 9.09], "Al16": [9.98, 10.43, 3.3], "Al17": [8.76, 8.04, 3.97], "Al18": [2.95, 6.11, 3.83], "Al23": [0.31, 1.69, 0.58], "Al24": [7.92, 4.36, 5.2], "Al26": [1.69, 9.06, 3.64], "Al27": [1.02, 4.54, 2.22], "Al29": [9.87, 2.63, 3.34], "Al33": [0.93, 10.27, 10.92], "Al34": [10.02, 5.26, 7.49], "Al37": [2.88, 2.17, 10.38], "Al43": [0.63, 2.3, 7.91], "O47": [1.28, 10.9, 3.88], "O48": [6.82, 5.42, 6.3], "O50": [0.6, 2.89, 1.86], "O54": [10.31, 4.48, 3.4], "O62": [8.93, 7.29, 10.06], "O69": [1.27, 2.45, 9.55], "O70": [1.08, 8.15, 0.17], "O72": [1.87, 5.74, 5.23], "O73": [5.53, 2.65, 4.65], "O75": [9.37, 0.98, 2.5], "O79": [3.45, 0.94, 4.39], "O84": [8.22, 9.83, 3.4], "O85": [2.34, 8.66, 5.37], "O88": [2.09, 10.39, 9.51], "O89": [10.18, 9.03, 4.56], "O90": [1.66, 7.32, 3.06], "O91": [10.76, 9.21, 2.05], "O92": [3.7, 1.91, 1.89], "O93": [5.26, 3.79, 7.32], "O95": [4.11, 2.05, 9.06], "O99": [1.92, 11.51, 1.3], "O102": [7.68, 7.78, 7.49], "O103": [0.42, 7.21, 7.4], "O106": [0.58, 2.21, 4.72], "O108": [9.0, 7.22, 2.4], "O109": [9.37, 5.08, 5.86], "Ga110": [-0.02, 6.11, 4.73]}}]}